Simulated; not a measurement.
{"formula": "LiTa3O8", "space_group": "C2/c", "property": "relaxed structure and formation energy", "method": {"name": "r²SCAN", "program": "dft", "known_error": "On oxides and halides in our tests, it missed measured formation enthalpies by 0.07 eV per atom and volumes by 1% on average. Its competing phases and elements may have used one too. Put on one zero, their energies agreed within 0.13 meV per atom in nine of ten, but about one magnetic run in fifty ended in another state."}, "notes": ["A learned potential took the relaxation's first steps, and DFT finished it. No distortion of lower symmetry was looked for, except any that an order of spins or orbitals brings, so the crystal may be unstable against one.", "The values with spin–orbit coupling rest on a further run, with no atom moved. All the others leave it out.", "The hull is built from a list of measured and predicted phases of these elements, in the same method. Most of those were relaxed by a learned potential and then loosely by DFT, which in a few left the potential's cell as it was.", "In our tests the cohesive energies of 22 transition metals missed by 0.4 eV per atom on average, and a compound carries its elements' errors in proportion.", "A label such as Ta1 counts that element's sites, in the structure's order.", "The formation energy is relative to bcc Li, bcc Ta and O₂ molecules.", "In a wide-gap oxide of Ti, V, Nb, Ta, Mo or W, the gap in r²SCAN is typically 0 to 15% below the measured edge of absorption, by our tests."], "structure": {"cell": {"a": 9.429, "b": 11.565, "c": 5.045, "beta": 90.95}, "sites": [["Li", "4e", 0, 0.1571, 0.25], ["Ta", "4e", 0, 0.6692, 0.25], ["Ta", "8f", 0.2406, 0.0868, 0.7463], ["O", "8f", 0.1167, 0.197, 0.6048], ["O", "8f", 0.1166, 0.3219, 0.0754], ["O", "8f", 0.1325, 0.4365, 0.5817], ["O", "8f", 0.1461, 0.0491, 0.0639]], "relaxed_in": "r²SCAN", "before_relaxation": {"source": "a calculated one from the Materials Project", "space_group": "C2/c", "cell": {"a": 9.43, "b": 11.575, "c": 5.047, "beta": 90.91}, "sites": [["Li", "4e", 0, 0.156, 0.25], ["Ta", "4e", 0, 0.6698, 0.25], ["Ta", "8f", 0.2406, 0.0867, 0.7462], ["O", "8f", 0.1163, 0.1968, 0.6033], ["O", "8f", 0.1167, 0.3215, 0.0755], ["O", "8f", 0.1329, 0.4366, 0.5819], ["O", "8f", 0.1455, 0.0493, 0.0648]]}}, "values": {"formation_energy_eV_per_atom": -3.04, "energy_above_hull_meV_per_atom": 0, "cohesive_energy_eV_per_atom": 7.05, "band_gap_eV": 3.93, "gap_is_direct": false, "least_direct_gap_eV": 4.02, "density_g_per_cm3": 8.18, "volume_Å3_per_atom": 11.46, "magnetic_order": "none", "formation_energy_with_spin_orbit_eV_per_atom": -3.036, "band_gap_with_spin_orbit_eV": 3.9, "least_direct_gap_with_spin_orbit_eV": 3.99, "dimensions_of_bonding": 3, "is_polar": false, "nearest_neighbours_Å": {"Ta–O": 1.86, "Li–O": 2.09}, "neighbours": {"Li": "6 O (2 at 2.09, 2 at 2.14 and 2 at 2.38 Å) [LiO₆ octahedron, uneven bonds, angles 73 to 107°]", "Ta1 and Ta2": "6 O at 1.86 to 2.27 Å [TaO₆ octahedron, uneven bonds, angles 76 to 104°]", "O1 and O2": "2 Ta at 1.86 to 2.04 Å and 1 Li at 2.14 to 2.38 Å", "O3": "3 Ta (1 at 1.95, 1 at 2.08 and 1 at 2.27 Å)", "O4": "2 Ta at 1.90 and 2.02 Å and 1 Li at 2.09 Å"}, "shortest_distances_of_other_pairs_Å": {"Ta–Ta": 3.22, "Li–Ta": 3.22}, "lowest_mixture_of_other_formulas": [{"formula": "Ta2O5", "space_group": "C2/c", "share_of_atoms": 0.583, "formation_energy_eV_per_atom": -3.09, "structure_is_by_analogy": true}, {"formula": "LiTaO3", "space_group": "R3c", "share_of_atoms": 0.417, "formation_energy_eV_per_atom": -2.946, "structure_is_from": "the Materials Project"}], "energy_above_that_mixture_meV_per_atom": -10}, "measured": ["Measured: volume 11.41 Å³/atom (diffraction)."], "notes_on_the_results": {"notes": ["Through its 6 O, Li shares edges with 2 Ta, and corners with 8 Ta. Through its 6 O, Ta1 shares edges with 2 Li, and corners with 8 Ta (Ta–O–Ta 130 to 138°). Through its 6 O, Ta2 shares edges with 2 Ta, and corners with 4 Li and 4 Ta (Ta–O–Ta 130 to 138°).", "Another structure of this formula, in space group Pmmn, lies 22 meV per atom above the crystal.", "The relaxed crystal is itself among the listed phases, one from the Materials Project, and the Materials Project or the COD lists a sample in its space group.", "No moments survive from a start with parallel spins.", "The band gap is indirect, from Γ to a point near k = (0.08, 0, −0.29). The least direct gap lies at a point near k = (0.01, 0, −0.18). Here k is in the reciprocal axes of the conventional cell."]}, "run_times": {"relaxation_and_ground_state": ["r²SCAN single point, 3 runs (24 atoms): from 6 s (24 k-points) to 1.7 min (144 k-points) on 4 vCPUs, summing to 2.2 min.", "r²SCAN relaxation (24 atoms, 36 k-points, 6 steps): 16 s on 4 vCPUs (Intel Xeon 6975P-C).", "r²SCAN single point with band energies, 2 runs (24 atoms, 36 k-points): 6 s (bands at 30 k-points) and 11 s (bands at 79 k-points) on 16 vCPUs.", "r²SCAN single point with band energies (24 atoms, 36 k-points, bands at 17 k-points): 14 s on 4 vCPUs (Intel Xeon 6975P-C).", "r²SCAN+SOC single point with band energies (24 atoms, 24 k-points, bands at 13 k-points): 17 s on 16 vCPUs (AMD EPYC).", "Together these used 20 vCPU-minutes."]}}